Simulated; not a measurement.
{"formula": "CuAu3Zn", "space_group": "C2/c", "property": "plasma frequency and Fermi velocity", "method": {"name": "r²SCAN", "program": "The DFT code and BoltzTraP2 26.3.1", "known_error": "In our tests on 28 metals, its plasma frequencies missed the measured ones by 13% in the median and were mostly too high, most of all in the magnets Fe and FeSn, at 1.7 and 2.6 times the measured."}, "notes": ["BoltzTraP2 interpolated the bands from 8577 irreducible k-points. The sums over the Fermi surface are at 300 K, without spin–orbit coupling. The plasma frequency is Drude's, unscreened. All electrons are taken to have one mean free path λ, which isn't calculated. Correlations that make electrons heavier are left out."], "structure": {"cell": {"a": 4.57, "b": 15.117, "c": 4.572, "beta": 99.71}, "sites": [["Cu", "4e", 0, 0.152, 0.25], ["Au", "4e", 0, 0.5595, 0.25], ["Au", "4e", 0, 0.7503, 0.25], ["Au", "4e", 0, 0.9413, 0.25], ["Zn", "4e", 0, 0.3468, 0.25]], "relaxed_in": "r²SCAN", "starting_structure": "a calculated one from the Alexandria database"}, "values": {"plasma_frequency_eV": 8.14, "rms_fermi_velocity_1e5_m_per_s": 12.4, "resistivity_times_mean_free_path_1e-16_ohm_m2": 9.36, "lowest_plasma_frequency_eV": 7.42, "highest_plasma_frequency_eV": 8.73, "resistivity_times_mean_free_path_along_best_axis_1e-16_ohm_m2": 8.05, "resistivity_times_mean_free_path_along_worst_axis_1e-16_ohm_m2": 11.3}, "ground_state": {"method": "r²SCAN", "program": "dft", "energy_above_hull_meV_per_atom": 3, "magnetic_order": "none"}, "notes_on_the_results": {"notes": ["The plasma frequency is 8.73 eV at 14° from [101], 8.21 at 14° from [10−1] and 7.42 along b, with a root mean square of 8.14. On their own k-mesh, these sums have 0.26 states per eV and atom at the Fermi level.", "The resistivity times λ is 8.05 × 10⁻¹⁶ Ω m² at 11° from [101], 9.31 at 11° from [10−1] and 11.3 along b, with a harmonic mean of 9.36."]}, "run_times": {"this_property": ["r²SCAN single point with band energies, 21 runs (10 atoms, 320 k-points): from 11 s (bands at 153 k-points) to 65 s (bands at 953 k-points) on 16 vCPUs, summing to 9.3 min.", "BoltzTraP2, band interpolation and Boltzmann transport, 4 runs (10 atoms, 7 bands): from 11 s (153 irreducible k-points) to 52 s (2,976 irreducible k-points) on 4 vCPUs (AMD EPYC), summing to 90 s.", "BoltzTraP2, band interpolation and Boltzmann transport (10 atoms, 7 bands, 8,577 irreducible k-points): 3.2 min on 32 vCPUs (Intel Xeon).", "Together these used 4.3 vCPU-hours."]}}